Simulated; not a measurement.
{"material": "amorphous Si₆₈H₂₄C₈ at 2.357 g/cm³", "family": "covalent amorphous films", "design": {"base": "Si", "second": "H", "second_percent": 24, "third": "C", "third_percent": 8, "fourth": null, "fourth_percent": 0, "packing": 105}, "nominal_atomic_percent": {"C": 8.0, "H": 24.0, "Si": 68.0}, "method": "Learned potentials (NEPs) cooled 6 melts of about 120 atoms (starting temperature 2200 to 3000 K) at 4.7 to 380 K/ps, at the design's density. Of several coolings of each, the amorphous one of lowest energy was annealed by the learned potential PET-MAD. The amorphous ones were 6 from NEP89. r²SCAN+rVV10 then relaxed each glass's atoms at 0 K. Springs hindered gas molecules from forming while it was hot, and where there is Si they also hinder any O from bonding to C or H. The density is an input. So fast a quench leaves far more dangling bonds than a real film has, and the composition may really crystallise or unmix. VASP then calculated the cells in r²SCAN+rVV10 at one k-point, without spin. A cell counts as relaxed if no force is over 0.15 eV/Å. A learned potential proposes how the ions follow a strain or a field, and directions in which it slides are pinned. That can leave one cell's modulus a fifth too high. The moduli are Voigt's averages, an upper bound. Neighbours are counted within 0.4 Å of the sum of their covalent radii but not across four-membered rings, and their means are over the atoms other than hydrogen. The mean bond length averages each kind of bond's median, and leaves out bonds to hydrogen. The formation energy is from the elements' crystals and molecules, whose runs had their own cutoff and k-meshes, with no correction. The electrons' responses are plain r²SCAN's. The spectrum is of independent electrons on a finer mesh, with the empty bands raised by HSE06's shift. The index is at 633 nm, from ε∞ in a finite field, with that spectrum's dispersion. A defect's absorption can pull a cell's index below √ε∞.", "check_against_measurements": {"summary": "Against measurements on deposited films, at their measured densities, this method's mean error, and its root-mean-square error in a change, were: Young's modulus 15% high and 31% (9 cases, and 4 with no value); index 31% high and 76% (10 cases, and 7 with no value); dielectric constant κ 4% low and 23% (13 cases, and 1 with no value). Over amorphous materials of all sorts, they were 1% high and 2% for 50 bond lengths, and 1% high and 13% for 53 coordination numbers. The index did no better than predicting no change. No formation energy or thermal conductivity was compared.", "properties": {"Young's modulus": {"bar": "missed, with an error in a change of 31%, against a bar of 22% and 143% for predicting no change", "least_change_taken_as_resolved": "37%"}, "dielectric constant κ": {"bar": "missed, with an error in a change of 23%, against a bar of 15% and 40% for predicting no change", "least_change_taken_as_resolved": "27%"}, "mean bond length": {"bar": "missed, with an error in a change of 2.7% among films, against a bar of 2% and 22% for predicting no change", "least_change_taken_as_resolved": "4%"}, "mean coordination number": {"bar": "missed, with an error in a change of 13% (15% among films), against a bar of 10% and 69% for predicting no change", "least_change_taken_as_resolved": "17%"}}, "failed": {"refractive index": "an error in a change of 76%, against a bar of 3.5% and 18% for predicting no change"}}, "caution": "Some of these results are doubtful; see the notes after them.", "density_g_per_cm3": {"mean": 2.357, "standard_error": 0.0, "cells": 6}, "youngs_modulus_gpa": {"mean": 109.829, "standard_error": 4.222, "cells": 6}, "mean_coordination": {"mean": 4.004, "standard_error": 0.011, "cells": 6}, "mean_bond_length_angstrom": {"mean": 2.275, "standard_error": 0.005, "cells": 6}, "formation_energy_ev_per_atom": {"mean": 0.206, "standard_error": 0.005, "cells": 6}, "pressure_gpa": {"mean": 5.806, "standard_error": 0.276, "cells": 6}, "reuss_lower_bound_on_youngs_modulus_gpa": 99.233, "neighbours": {"C": {"C": {"number": 0.655, "median_distance_angstrom": 1.515}, "H": {"number": 1.793, "median_distance_angstrom": 1.092}, "Si": {"number": 1.448, "median_distance_angstrom": 1.87}}, "H": {"C": {"number": 0.605, "median_distance_angstrom": 1.092}, "Si": {"number": 0.407, "median_distance_angstrom": 1.488}}, "Si": {"C": {"number": 0.172, "median_distance_angstrom": 1.87}, "H": {"number": 0.143, "median_distance_angstrom": 1.488}, "Si": {"number": 3.701, "median_distance_angstrom": 2.328}}}, "notes_on_the_results": {"known_limit": "A later test found that the cells of amorphous Si₆₈H₂₄C₈ at 2.357 g/cm³ (a packing of 105) have partly unmixed. On average, Si is 95% of the atoms in a cell's richer half and 49% in the other, where a random mix would give about 75% and 61%. The means over the cells may therefore depend on their size, and needn't be a uniform film's. ", "remarks": ["Cell 1 gave no response to a field. Its ε∞ was very uneven or far too large, as a level in the gap can make it, and is left out.", "Cell 2 gave no response to a field. Its gap in r²SCAN is under 0.25 eV, which is too narrow for a finite field.", "Cell 3 gave no response to a field. Its ε∞ was very uneven or far too large, as a level in the gap can make it, and is left out.", "Cell 4 gave no response to a field. Its ε∞ was very uneven or far too large, as a level in the gap can make it, and is left out.", "The cells together hold free molecules, which a real film might lose: 1 C2H6, 1 CH4.", "HSE06's highest filled and lowest empty levels at Γ, which may be a defect's, lie 0.78, 0.54, 0.35, 0.62 eV apart in the cells. It puts the six levels on each side of the gap 0.35 eV further apart, on average, than r²SCAN does."]}, "run_times": ["melt and quenches on learned NEPs in LAMMPS, and an anneal on PET-MAD-S 1.6, 6 runs (117 to 124 atoms): 3,238 to 3,885 s each on 4 vCPUs (Intel Xeon).", "r²SCAN+rVV10 relaxation in VASP, 6 runs (117 to 124 atoms): 470 to 1,177 s each on 16 vCPUs (AMD EPYC, Intel Xeon).", "r²SCAN response to a field in VASP, 3 runs (117 to 119 atoms): 1,779 to 2,422 s each on 16 vCPUs (AMD EPYC).", "r²SCAN+rVV10 force constants in VASP, 3 runs (117 to 119 atoms): 642 to 830 s each on 16 vCPUs (AMD EPYC, Intel Xeon).", "r²SCAN+rVV10 elastic constants in VASP, 6 runs (117 to 124 atoms): 979 to 1,602 s each on 16 vCPUs (AMD EPYC, Intel Xeon).", "HSE06 levels in VASP, 4 runs (117 to 122 atoms): 118 to 145 s each on 16 vCPUs (AMD EPYC, Intel Xeon).", "r²SCAN optical spectrum in VASP, 4 runs (117 to 122 atoms): 485 to 637 s each on 16 vCPUs (AMD EPYC, Intel Xeon).", "r²SCAN response to a field in VASP, with no result: 83 s on 16 vCPUs (AMD EPYC)."]}